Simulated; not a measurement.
{"formula": "C14H12O5", "space_group": "P-1", "property": "band gap", "method": {"name": "HSE06, without phonons or spin–orbit coupling, but for the values that name the coupling", "program": "dft", "known_error": ""}, "notes": ["Coordinates of k are in the reciprocal axes of the conventional cell."], "structure": {"cell": {"a": 8.105, "b": 8.142, "c": 9.18, "alpha": 88.22, "beta": 97.92, "gamma": 110.49}, "sites": [["C", "2i", 0.0205, 0.1816, 0.1738], ["C", "2i", 0.0262, 0.818, 0.6744], ["C", "2i", 0.0328, 0.3056, 0.5758], ["C", "2i", 0.0786, 0.3065, 0.4339], ["C", "2i", 0.1002, 0.4441, 0.83], ["C", "2i", 0.1236, 0.8247, 0.3914], ["C", "2i", 0.1473, 0.4403, 0.6794], ["C", "2i", 0.1795, 0.9447, 0.6347], ["C", "2i", 0.2104, 0.2141, 0.155], ["C", "2i", 0.2298, 0.9491, 0.4956], ["C", "2i", 0.2946, 0.562, 0.6365], ["C", "2i", 0.3386, 0.5643, 0.4905], ["C", "2i", 0.4421, 0.0903, 0.7918], ["C", "2i", 0.471, 0.7553, 0.1065], ["H", "2i", 0.0302, 0.5423, 0.1752], ["H", "2i", 0.0887, 0.3209, 0.8858], ["H", "2i", 0.1628, 0.8292, 0.2827], ["H", "2i", 0.2107, 0.1282, 0.0664], ["H", "2i", 0.1976, 0.5536, 0.8949], ["H", "2i", 0.2885, 0.1926, 0.255], ["H", "2i", 0.2721, 0.3506, 0.1238], ["H", "2i", 0.3501, 0.0511, 0.4713], ["H", "2i", 0.3289, 0.7074, 0.1126], ["H", "2i", 0.3823, 0.6688, 0.7087], ["H", "2i", 0.5271, 0.6529, 0.1334], ["H", "2i", 0.5094, 0.2, 1.0056], ["O", "2i", 0.0959, 0.849, 0.9316], ["O", "2i", 0.2233, 0.4338, 0.393], ["O", "2i", 0.2749, 0.08, 0.7339], ["O", "2i", 0.4643, 0.6697, 0.4412], ["O", "2i", 0.4946, 0.0177, 0.2337]], "relaxed_in": "r²SCAN+rVV10", "starting_structure": "a measured one from the Crystallography Open Database"}, "values": {"band_gap_eV": 3.56, "gap_type": "indirect", "valence_top_at": "zone-boundary point k = (0, 0, 0.5)", "conduction_bottom_at": "zone-boundary point k = (0.5, 0, 0)", "least_direct_gap_eV": 3.61, "least_direct_gap_at": "Γ", "band_gap_with_spin_orbit_eV": 3.56}, "ground_state": {"method": "r²SCAN+rVV10", "program": "dft", "energy_above_hull_meV_per_atom": 216, "band_gap_eV": 2.81, "magnetic_order": "none"}, "notes_on_the_results": {"notes": ["Spin–orbit coupling doesn't change the gap in r²SCAN on this structure, and so is taken not to change HSE06's.", "The remaining notes are on the crystal's structure and ground state.", "Its volume ends 9% smaller than in the measured structure from which it began. The calculation leaves out thermal and zero-point expansion."]}, "run_times": {"this_property": ["HSE06 single point with band energies (62 atoms, 3×3×3 k-mesh, bands at 7 k-points): 22 s on 32 vCPUs (AMD EPYC).", "r²SCAN single point, 2 runs (62 atoms): 12 s (3×3×3 k-mesh) and 13 s (72 k-points) on 16 vCPUs.", "r²SCAN single point with band energies, 2 runs (62 atoms, 3×3×3 k-mesh): 11 s (bands at 36 k-points) and 39 s (bands at 107 k-points) on 16 vCPUs.", "r²SCAN+SOC single point with band energies (62 atoms, 3×3×3 k-mesh, with a search for the band edges over many further k-points): 35 s on 16 vCPUs (Intel Xeon).", "Together these used 41 vCPU-minutes.", "Of these, the runs added for a study of the band edges with spin–orbit coupling (methods run: r²SCAN, r²SCAN+SOC) used 29 vCPU-minutes.", "A calculation may also rest on runs that weren't added for it."]}}